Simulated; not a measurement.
{"formula": "Zr3O3N2", "space_group": "Cm", "property": "point defect", "of": {"defect": "N vacancy", "site": ["N", "2a", 0.5596, 0, 0.3595]}, "method": {"name": "DD-RSH-CAM supercell at one k-point, with the atoms held where r²SCAN left them after a search in PBEsol, and corrected for its size", "program": "VASP 6.6.1, with our DFT code for the band gap and the permittivities, and pydefect 0.10.1 for the correction", "known_error": "Seven anion vacancies' levels were 0.2 eV from measured ones on average."}, "notes": ["VASP then ran DD-RSH-CAM on three of the defect's structures and on the perfect cell, with the atoms held. Those are the states that were stable in r²SCAN or might become so, and the hybrid hasn't tested any other charge. The valence-band top is the perfect cell's highest level, moved by r²SCAN's step from its k-point to the true top, and the gap of 4.6 eV is DD-RSH-CAM's by our DFT code. DD-RSH-CAM's share of exact exchange falls from 100% at short range to 18% at long range, which is the inverse of the crystal's electronic permittivity, and is half way between at 0.4 Å. Where a band edge is made of d levels whose shell isn't full, DD-RSH-CAM's gap can be far too wide: by 1 to 3 eV in the monoxides from MnO to NiO (Liu et al., 2020, J. Phys.: Condens. Matter 32, 015502). In our tests it is 0.7 eV too wide in TiO₂, whose shell is empty, and in LiCoO₂, whose cobalt has no moment, it is 6.5 eV where HSE06 gives 4.2.", "The remaining notes are on the crystal's structure and ground state.", "The gap in r²SCAN is typically 20 to 30% too narrow, by our tests."], "caution": "Some of these results are doubtful; see the notes after them.", "values": {"host_band_gap_eV": 4.59, "stable_charges": [3, 2, 1, 0], "further_charges_may_be_stable": true, "transition_levels": [{"charges": "+3/+2", "above_valence_band_eV": 2.15, "below_conduction_band_eV": 2.44}, {"charges": "+2/+1", "above_valence_band_eV": 2.65, "below_conduction_band_eV": 1.94}, {"charges": "+1/0", "above_valence_band_eV": null, "below_conduction_band_eV": null}]}, "structure": {"cell": {"a": 10.599, "b": 4.053, "c": 10.655, "beta": 90.39}, "sites": [["Zr", "2a", 0, 0, 0], ["Zr", "2a", 0.0025, 0, 0.3707], ["Zr", "2a", 0.0473, 0, 0.6823], ["Zr", "2a", 0.665, 0, 0.1903], ["Zr", "2a", 0.7147, 0, 0.4939], ["Zr", "2a", 0.7173, 0, 0.8711], ["O", "2a", 0.5504, 0, 0.0058], ["O", "2a", 0.6104, 0, 0.6866], ["O", "2a", 0.8093, 0, 0.046], ["O", "2a", 0.8124, 0, 0.3187], ["O", "2a", 0.8975, 0, 0.8155], ["O", "2a", 0.9018, 0, 0.5503], ["N", "2a", 0.0934, 0, 0.1785], ["N", "2a", 0.1531, 0, 0.8607], ["N", "2a", 0.1578, 0, 0.516], ["N", "2a", 0.5596, 0, 0.3595]], "relaxed_in": "r²SCAN", "starting_structure": "a calculated one from the Materials Project"}, "ground_state": {"method": "r²SCAN", "program": "our DFT code", "energy_above_hull_meV_per_atom": 3, "magnetic_order": "none"}, "notes_on_the_results": {"notes": ["Charges from +3 to +1 were calculated, in a supercell of 80 atoms whose images lie 10.6 Å apart. There, at one mean-value k-point, away from Γ, VASP relaxed seven defect structures with PBEsol, and then, with r²SCAN, the best at each charge that the defect held. A relaxation stops, often at its first step in the second functional, once it is predicted to gain under 4 meV more in the first or 8 meV in the second, and that gain is counted. One that runs out of steps may have up to 50 meV left. The size correction (after Kumagai and Oba) uses a static permittivity of 13 to 25 by axis. Of three sites it is on the one that is lowest at a charge of +3, by 0.47 and 1.08 eV in PBEsol. Its other charges were started only there, and on another site its levels may differ. Of the four sites that N has, only three were calculated.", "As the Fermi level rises through the gap, the defect's charge goes from +3 to +2, then +1, then 0. (+3/+2) lies 2.15 eV above the valence-band top and 2.44 eV below the conduction-band bottom. (+2/+1) lies 2.65 eV above the valence-band top and 1.94 eV below the conduction-band bottom. (+1/0) isn't settled: at a charge of 0, its electron might trap itself in so polar a crystal, and no distortion that would trap it was calculated. It isn't known whether the defect can turn negative.", "Counting from the valence-band top, the study from r²SCAN's energies, in HSE06's gap of 3.9 eV, has (+3/+2) at 1.70 eV; (+2/+1) at 2.21 eV; (+1/0) not settled. That puts (+3/+2) 2.18 eV and (+2/+1) 1.67 eV below HSE06's conduction-band bottom.", "At a charge of +3, its 4 nearest Zr (at first 2.12 to 2.17 Å away) move about 0.2 Å outwards. At a charge of +2, with one unpaired electron and 64% of the atoms' spin on four Zr, its 4 nearest Zr (at first 2.12 to 2.17 Å away) move about 0.15 Å outwards. At a charge of +1, its 4 nearest Zr (at first 2.12 to 2.17 Å away) move about 0.05 Å outwards.", "The study in r²SCAN has these doubts, which the hybrid hasn't tested. With the Fermi level at the valence-band top, O on N's site and a distant vacancy of O together cost 0.9 eV less, so there this vacancy may turn into such a pair."]}, "run_times": {"this_property": ["Our DFT code, r²SCAN DFPT permittivity and Born charges with their ground state (16 atoms, 48 k-points, further k-points of its own for the field's response): 18 s on 16 vCPUs (AMD EPYC).", "Our DFT code, RPA@r²SCAN dielectric matrix at one q-point with its ground state (16 atoms, 3 k-points, 955 empty bands, 150 eV screening cutoff): 29 s on 16 vCPUs (AMD EPYC).", "Our DFT code, DD-RSH-CAM single point (16 atoms, 24 k-points): 56 s on 16 vCPUs (AMD EPYC).", "Our DFT code, DD-RSH-CAM's screened stand-in single point with band energies (16 atoms, 24 k-points, bands at 4 k-points): 1.8 min on 16 vCPUs (AMD EPYC).", "Our DFT code, r²SCAN single point (16 atoms, 48 k-points): 8 s on 4 vCPUs (AMD EPYC).", "Our DFT code, HSE06 single point with band energies (16 atoms, 24 k-points, bands at 4 k-points): 72 s on 16 vCPUs (AMD EPYC).", "Our DFT code, r²SCAN single point with band energies (16 atoms, 98 k-points, bands at 4 k-points): 15 s on 4 vCPUs (AMD EPYC).", "Our DFT code, r²SCAN DFPT Γ-point phonons, permittivity and Born charges with their ground state (16 atoms, 48 k-points, further k-points of its own for the field's response): 48 s on 16 vCPUs (AMD EPYC).", "pydefect, finite-size charge corrections, 13 runs: 2 to 3 s each on 4 vCPUs, summing to 29 s.", "Its runs, timed or not, include those on the perfect crystal, and the semilocal search for the defect's structures."]}}